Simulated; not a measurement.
{"formula": "V2WO8", "space_group": "Cm", "property": "spontaneous polarisation and its reversal", "method": {"name": "r²SCAN, by the Berry phase along a path from a relaxed non-polar structure, at 0 K", "program": "The DFT code, with our own scripts for that structure, the path, the branch and the barrier", "known_error": "In our tests on 22 ferroelectric phases, the polarisation at 0 K was typically 28% from the one measured at finite temperature and usually too high, by half or more in all five with barriers under 5 meV per atom. At worst it was 6.6 times the measured one in SrBi₂Ta₂O₉ and 3.5 times in Sn₂P₂S₆, or 1.9 and 2.3 times other published values, which we took up only after seeing those misses. No measurement tests the barrier or the field."}, "notes": ["The polarisation is the change from the reference, a non-polar structure halfway to the reversed crystal, on the one branch that the Berry phase follows over 5 points of a path from there to the crystal, which are interpolated and not relaxed. It is the charge that this route carries, and one that moves other atoms, or turns whole molecules, can give another size or the opposite sign.", "The components add as vectors along the cell's oblique axes, and so aren't projections.", "The reference was relaxed with its symmetry held, and is given with its own axes, origin and order of sites.", "The shifts of the crystal's sites run from the reference to the crystal, and are measured from the mean of the O atoms.", "The reference is the top of the path. Another route could be easier.", "The ideal field comes from the path's steepest slope of the energy against the polarisation, with the whole crystal turning over at once. Real crystals switch at far lower fields, by moving the walls between domains, if they don't break down first.", "The values leave out spin–orbit coupling.", "The remaining notes are on the crystal's structure and ground state.", "The gap in r²SCAN is typically 20 to 30% too narrow, by our tests."], "values": {"spontaneous_polarisation_μC_per_cm2": 32.1, "switching_barrier_upper_bound_meV_per_atom": 24.8, "polar_well_depth_upper_bound_meV_per_atom": 24.8, "ideal_switching_field_upper_bound_MV_per_cm": 15.3, "its_components_along_the_axes_μC_per_cm2": {"a": 1.4, "c": -32.0}, "quanta_between_branches_μC_per_cm2": {"a": 213, "c": 46.1}, "shifts_along_the_polarisation_Å": {"V1": 0.06, "V2": -0.05, "W": 0.32, "O1": -0.06, "O2": 0.01, "O3": 0.0, "O4": 0.02, "O5": 0.06, "O6": 0.01, "O7": -0.04, "O8": 0.0}, "reference_band_gap_eV": 0.84, "reference_energy_above_the_crystal_meV_per_atom": 24.8, "reference_structure": {"space_group": "C2/m", "cell": {"a": 19.183, "b": 3.722, "c": 3.857, "beta": 90.21}, "sites": [["V", "4i", 0.1899, 0, 0.0909], ["W", "2a", 0, 0, 0], ["O", "2b", 0, 0.5, 0], ["O", "2c", 0, 0, 0.5], ["O", "4i", 0.0989, 0, 0.0039], ["O", "4i", 0.1894, 0, 0.5022], ["O", "4i", 0.2913, 0, 0.9932]]}}, "structure": {"cell": {"a": 18.97, "b": 3.665, "c": 4.106, "beta": 90.12}, "sites": [["V", "2a", 0, 0, 0], ["V", "2a", 0.3792, 0, 0.2065], ["W", "2a", 0.1899, 0, 0.0253], ["O", "2a", 0.0007, 0, 0.6157], ["O", "2a", 0.0908, 0, 0.0978], ["O", "2a", 0.1898, 0, 0.6051], ["O", "2a", 0.2884, 0, 0.1022], ["O", "2a", 0.3776, 0, 0.5907], ["O", "2a", 0.4807, 0, 0.0954], ["O", "2a", 0.6894, 0, 0.1147], ["O", "2a", 0.8981, 0, 0.1119]], "relaxed_in": "r²SCAN", "starting_structure": "a calculated one from the Alexandria database"}, "ground_state": {"method": "r²SCAN", "program": "dft", "energy_above_hull_meV_per_atom": 23, "magnetic_order": "none"}, "notes_on_the_results": {"notes": ["The path has a gap at every point that was calculated."]}, "run_times": {"this_property": ["r²SCAN relaxation (11 atoms, 60 k-points, 9 steps): 46 s on 4 vCPUs (AMD EPYC).", "r²SCAN relaxation (11 atoms, 160 k-points, 2 steps): 13 s on 16 vCPUs (AMD EPYC).", "r²SCAN single point (11 atoms, 280 k-points): 28 s on 4 vCPUs (Intel Xeon).", "r²SCAN single point with band energies (11 atoms, 160 k-points, bands at 222 k-points): 11 s on 16 vCPUs (Intel Xeon).", "r²SCAN single point with band energies (11 atoms, 160 k-points, bands at 17 k-points): 10 s on 4 vCPUs (AMD EPYC).", "r²SCAN single point with Berry-phase polarisation, 5 runs (11 atoms, 8×8×8 k-mesh): 29 to 45 s each on 16 vCPUs, summing to 3.1 min.", "Together these used 62 vCPU-minutes."]}}